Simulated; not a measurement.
{"formula": "Au2RuF8", "space_group": "P-1", "property": "magnetic ground state among collinear orders", "method": {"name": "r²SCAN+rVV10", "program": "dft", "known_error": "On oxides and halides that come out as metals without a U in our tests, it told rightly whether a magnet has a net moment or is an antiferromagnet in 25 of 44, and gave moments to 32 of 38 that have no magnetic order. Its competing phases and elements may have used one too. Put on one zero, their energies agreed within 0.13 meV per atom in nine of ten, but about one magnetic run in fifty ended in another state."}, "notes": ["The moments are spins alone, and a site's is that within a sphere whose radius is about 0.4 of its atom's shortest bond. That holds only a third to three quarters of a 4d or 5d ion's spin.", "A label such as F2 counts that element's sites, in the structure's order.", "The values with spin–orbit coupling rest on a further run, with no atom moved and the spins started along c. All the others leave it out.", "Without a U, r²SCAN+rVV10 can turn an insulating oxide or halide with moments into a metal.", "The magnetic orders were compared without spin–orbit coupling, which is strong on Ru, and can change which is lowest.", "r²SCAN+rVV10 can give a metal moments that are too large, or that the real one lacks, and can choose the wrong order."], "caution": "Some of these results are doubtful; see the notes after them.", "structure": {"cell": {"a": 5.43, "b": 6.144, "c": 5.459, "alpha": 98.36, "beta": 67.56, "gamma": 110.95}, "sites": [["Au", "2i", 0.2384, 0.5901, 0.5324], ["Ru", "1a", 0, 0, 0], ["F", "2i", 0.171, 0.9025, 0.6408], ["F", "2i", 0.2913, 0.2862, 0.941], ["F", "2i", 0.2026, 0.8658, 0.1029], ["F", "2i", 0.3446, 0.3051, 0.4172]], "relaxed_in": "r²SCAN+rVV10", "starting_structure": "a calculated one from the Alexandria database"}, "values": {"magnetic_order": "antiferromagnetic", "kind_of_order_is_decided_in_this_method": true, "net_moment_μB_per_formula_unit": 0.0, "site_moments_μB": {"Au": [0.2, -0.2], "Ru": [1.44, -1.44], "F2": [0.13, -0.13], "F3": [0.15, -0.15]}, "with_spin_orbit": {"sizes_of_spin_moments_μB": {"Au": 0.17, "Ru": 1.41}}, "without_it_on_the_same_k_points": {"sizes_of_spin_moments_μB": {"Au": 0.2, "Ru": 1.44}}, "list_of_orders": [{"order": "the ground state's order (spins opposed in all of the Ru–Ru pairs at 5.40 Å, all at 5.45 Å and all at 6.13 Å)", "energy_meV_per_magnetic_atom": -3.3}, {"order": "spins opposed in all of the Ru–Ru pairs at 5.40 Å, none at 5.45 Å and none at 6.13 Å", "energy_meV_per_magnetic_atom": -1.0}, {"order": "parallel spins", "energy_meV_per_magnetic_atom": 0}, {"order": "spins opposed in none of the Ru–Ru pairs at 5.40 Å, all at 5.45 Å and all at 6.13 Å", "energy_meV_per_magnetic_atom": 0.9}]}, "ground_state": {"method": "r²SCAN+rVV10", "program": "dft", "energy_above_hull_meV_per_atom": 47}, "notes_on_the_results": {"notes": ["By their coarse meshes of k-points, the list's energies can be several meV off.", "The crystal's relaxation moved far from the starting structure.", "Spins are opposed in all of the Ru–Ru pairs at 5.43 Å and in all at 5.46 Å. The spins form alternating (1 −1 1) layers, 4.1 Å apart.", "This is the lowest state found from 21 collinear starts. The list's distances and energies, per Ru, are from rougher runs with fewer k-points, on the structure relaxed from parallel spins. With the two compared states relaxed and with the full k-points, this state lies 4.7 meV per Ru below parallel spins. The list leaves out further states, from +40 up.", "Spin–orbit coupling takes the ground state's density of states at the Fermi level from 0.12 to 0.16 per eV per atom."]}}